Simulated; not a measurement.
{"formula": "AgCuBr4", "space_group": "C2/c", "property": "relaxed structure and formation energy", "method": {"name": "r²SCAN+rVV10", "program": "dft", "known_error": "On layered crystals in our tests, it missed measured formation enthalpies by 0.08 eV per atom and volumes by 1.9% on average. Its competing phases and elements may have used any of our builds. Put on one zero, their energies agreed within 0.13 meV per atom in nine of ten, but about one magnetic run in fifty ended in another state."}, "notes": ["The hull is built from a list of measured and predicted phases of these elements, in the same method. Most of those were relaxed by a learned potential and then loosely by DFT, which in a few left the potential's cell as it was.", "In our tests the cohesive energies of 22 transition metals missed by 0.4 eV per atom on average, and a compound carries its elements' errors in proportion.", "A label such as Br1 counts that element's sites, in the structure's order.", "The formation energy is relative to fcc Ag, fcc Cu and solid Br₂.", "Our list of phases has no other structure of this formula, so none was compared.", "r²SCAN binds monovalent Cu in halides too weakly against divalent Cu and the metal, by 0.3 to 0.5 eV for each Cu atom in our tests against measurement. So it makes the real CuCl, CuBr and CuI unstable, and halides with less Cu too stable.", "A non-collinear magnetic order, of which none was calculated, may be lower.", "Its gap is called direct or indirect in the zone of the magnetic cell, which is twice as large as the crystal's primitive cell and folds its bands.", "Without a U, the gap in r²SCAN+rVV10 of a compound with moments on an open d shell can be several times too narrow.", "r²SCAN+rVV10 can choose the wrong magnetic order, or give one to a crystal that really has none."], "caution": "Some of these results are doubtful; see the notes after them.", "values": {"formation_energy_eV_per_atom": -0.354, "energy_above_hull_meV_per_atom": 11, "cohesive_energy_eV_per_atom": 2.56, "band_gap_eV": 0.18, "gap_is_direct": false, "least_direct_gap_eV": 0.29, "density_g_per_cm3": 5.05, "volume_Å3_per_atom": 26.92, "magnetic_order": "antiferromagnetic", "kind_of_order_is_decided_in_this_method": true, "net_moment_μB_per_formula_unit": 0.0, "dimensions_of_bonding": 2, "is_polar": false, "nearest_neighbours_Å": {"Cu–Br": 2.4, "Ag–Br": 2.57}, "neighbours": {"Ag": "6 Br (2 at 2.57, 2 at 2.61 and 2 at 3.18 Å) [AgBr₆ octahedron, uneven bonds, angles 84 to 98°]", "Cu": "6 Br (2 at 2.40, 2 at 2.43 and 2 at 3.14 Å)", "Br1": "2 Cu at 2.43 and 3.14 Å and 2 Ag at 2.61 and 3.18 Å", "Br2": "1 Cu at 2.40 Å and 1 Ag at 2.57 Å (Cu–Br–Ag 93°)"}, "shortest_distances_of_other_pairs_Å": {"Ag–Cu": 3.61}, "lowest_mixture_of_other_formulas": [{"formula": "CuBr2", "space_group": "C2/m", "share_of_atoms": 0.5, "formation_energy_eV_per_atom": -0.422, "structure_is_from": "the Materials Project"}, {"formula": "Ag3Br4", "space_group": "C2/m", "share_of_atoms": 0.389, "formation_energy_eV_per_atom": -0.397, "structure_is_by_analogy": true}, {"formula": "Br2", "share_of_atoms": 0.111}], "energy_above_that_mixture_meV_per_atom": 11}, "structure": {"cell": {"a": 7.215, "b": 14.177, "c": 7.289, "beta": 119.95}, "sites": [["Ag", "4e", 0, 0.1809, 0.25], ["Cu", "4e", 0, 0.6837, 0.25], ["Br", "8f", 0.2368, 0.1936, 0.753], ["Br", "8f", 0.2301, 0.438, 0.7488]], "relaxed_in": "r²SCAN+rVV10", "before_relaxation": {"source": "a calculated one from the Alexandria database", "space_group": "C2/c", "cell": {"a": 7.393, "b": 13.701, "c": 8.269, "beta": 116.15}, "sites": [["Ag", "4e", 0, 0.1812, 0.25], ["Cu", "4e", 0, 0.6826, 0.25], ["Br", "8f", 0.2269, 0.1925, 0.7446], ["Br", "8f", 0.2272, 0.4419, 0.7489]]}}, "notes_on_the_results": {"notes": ["DFT reaches this structure both by itself and after a learned potential has taken the relaxation's first steps. No distortion of lower symmetry was looked for, except any that an order of spins or orbitals brings, so the crystal may be unstable against one.", "Through its 6 Br, Ag shares edges with 2 Ag and 4 Cu, and corners with 2 Cu. Through its 6 Br, Cu shares edges with 4 Ag and 2 Cu, and corners with 2 Ag.", "The strongest bonds, judged by their lengths, form layers, and the shortest contact between those is Br–Br at 3.63 Å.", "In its magnetic order, a distortion strains the crystal by up to 0.8% and shifts atoms by up to 0.03 Å, which is averaged out in the structure that is given."]}, "run_times": {"relaxation_and_ground_state": ["The learned potential PET-MAD, first guess at the structure, which DFT may not use (12 atoms): 14 s on 4 vCPUs (Intel Xeon).", "r²SCAN+rVV10 single point, 2 runs (12 atoms, 3×3×3 k-mesh, spin-polarised): 27 to 32 s each on 4 vCPUs (Intel Xeon).", "r²SCAN+rVV10 single point, 32 runs (light settings): from 9 s (12 atoms, 108 k-points, spin-polarised) to 51 s (24 atoms, 72 k-points, spin-polarised) on 16 vCPUs (Intel Xeon), summing to 12 min.", "r²SCAN+rVV10 relaxation, 6 runs (spin-polarised): from 15 s (12 atoms, 48 k-points, 6 steps) to 3.1 min (24 atoms, 168 k-points, 5 steps) on 16 vCPUs (Intel Xeon), summing to 6.4 min.", "r²SCAN+rVV10 single point with band energies, 3 runs (24 atoms, 168 k-points, spin-polarised): from 2.1 min (bands at 45 k-points) to 2.5 min (bands at 68 k-points) on 16 vCPUs (Intel Xeon), summing to 6.8 min.", "Together these used 6.7 vCPU-hours."]}}